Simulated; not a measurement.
{"material": "amorphous In₆₄Zn₂₁Sn₁₅ oxide", "family": "amorphous oxide semiconductors", "design": {"base": "In", "second": "Sn", "second_percent": 15, "third": "Zn", "third_percent": 21, "fourth": null, "fourth_percent": 0}, "nominal_atomic_percent": {"In": 25.91, "O": 59.51, "Sn": 6.07, "Zn": 8.5}, "method": "One cell of this glass, which learned potentials quenched from the melt and DFT then relaxed. One cell's values scatter about the glass's. Springs kept the hot anions from pairing. So fast a quench leaves more disorder than a real glass has, and the composition may really crystallise or unmix. VASP then calculated the cells in r²SCAN+rVV10 at one k-point, without spin. A cell counts as relaxed if no force is over 0.15 eV/Å. A learned potential proposes how the ions follow a strain or a field, and directions in which it slides are pinned. That can leave one cell's modulus a fifth too high. The moduli are Voigt's averages, an upper bound. Neighbours are counted within 1.32 times the cation's usual distance to its three nearest anions, and their means are over the cations. The mean bond length averages each kind of bond's median. The formation energy is from the elements' crystals and molecules, whose runs had their own cutoff and k-meshes, with no correction. The electrons' responses are plain r²SCAN's. The spectrum is of independent electrons on a finer mesh, with the empty bands raised by HSE06's shift. Tauc's line is fitted where α is 30,000 to 200,000 per cm, and no gap is given where it ends well below the cells' lowest transitions. The index is at 633 nm, from ε∞ in a finite field, with that spectrum's dispersion.", "check_against_measurements": {"summary": "Against measurements on dense films and bulk glasses of oxides and oxynitrides, this method's mean error, and its root-mean-square error in a change, were: density 1% low and 5% (45 cases); Young's modulus 18% low and 21% (29 cases); index 1% high and 3% (34 cases); dielectric constant κ 3% low and 37% (76 cases); Tauc gap 13% low and 23% (31 cases, and 1 with no value). Over amorphous materials of all sorts, they were 1% high and 2% for 50 bond lengths, and 1% high and 13% for 53 coordination numbers. No formation energy or thermal conductivity was compared.", "properties": {"density": {"bar": "met", "least_change_taken_as_resolved": "12%"}, "Young's modulus": {"bar": "missed, with an error in a change of 21% (23% among films), against a bar of 11% and 64% for predicting no change", "least_change_taken_as_resolved": "26%"}, "refractive index": {"bar": "missed, with an error in a change of 4.1% among films, against a bar of 3.5% and 19% for predicting no change", "least_change_taken_as_resolved": "7%"}, "dielectric constant κ": {"bar": "missed, with an error in a change of 37% (45% among films), against a bar of 15% and 90% for predicting no change", "least_change_taken_as_resolved": "57%"}, "mean bond length": {"bar": "missed, with an error in a change of 2.7% among films, against a bar of 2% and 22% for predicting no change", "least_change_taken_as_resolved": "4%"}, "mean coordination number": {"bar": "missed, with an error in a change of 13% (15% among films), against a bar of 10% and 69% for predicting no change", "least_change_taken_as_resolved": "17%"}}}, "atoms_in_the_cell": {"In": 26, "O": 59, "Sn": 6, "Zn": 8}, "density_g_per_cm3": 6.529, "youngs_modulus_gpa": 103.539, "mean_coordination": 5.25, "mean_bond_length_angstrom": 2.117, "formation_energy_ev_per_atom": -1.729, "bulk_modulus_gpa": 113.526, "shear_modulus_gpa": 38.405, "failures": [], "structure_from_the_learned_potential": {"cubic_cell_side_angstrom": 10.974, "positions_angstrom": {"In": [[1.765, 10.64, 0.18], [10.894, 4.53, 8.425], [8.951, 3.98, 5.761], [7.072, 5.869, 2.797], [6.809, 2.81, 8.154], [7.559, 9.189, 7.396], [3.711, 4.468, 7.041], [0.104, 1.22, 7.697], [10.949, 6.218, 3.469], [7.936, 6.227, 8.897], [5.11, 2.744, 4.661], [9.571, 2.8, 10.656], [9.636, 6.378, 0.653], [1.886, 6.862, 8.162], [10.717, 9.161, 5.658], [3.933, 0.707, 7.78], [10.719, 0.352, 2.463], [4.712, 7.791, 7.51], [4.663, 9.017, 2.347], [5.609, 10.483, 5.005], [2.01, 5.647, 0.645], [2.504, 2.674, 9.935], [7.118, 8.55, 0.179], [6.731, 0.569, 10.399], [1.11, 3.839, 5.337], [9.606, 9.815, 10.27]], "O": [[4.183, 1.092, 5.628], [0.93, 10.027, 3.957], [7.77, 5.66, 4.897], [3.751, 6.638, 0.174], [0.509, 6.873, 1.521], [6.643, 1.319, 4.219], [0.241, 10.564, 9.164], [1.959, 0.207, 6.836], [9.013, 7.713, 10.167], [2.893, 0.602, 9.757], [10.964, 9.84, 0.943], [5.14, 7.063, 3.05], [6.455, 1.812, 1.134], [4.392, 6.424, 5.804], [10.122, 0.153, 6.187], [3.22, 4.161, 4.93], [5.144, 9.769, 7.038], [5.656, 3.807, 6.463], [6.75, 7.21, 7.242], [8.034, 2.287, 6.604], [5.622, 1.251, 8.785], [5.772, 4.264, 3.39], [9.369, 2.563, 4.3], [4.06, 2.209, 2.706], [8.076, 10.428, 0.744], [6.213, 7.188, 9.873], [0.968, 5.907, 9.727], [2.01, 7.01, 3.777], [7.568, 10.206, 5.664], [9.185, 5.233, 2.378], [3.774, 9.893, 4.087], [9.393, 4.83, 10.205], [6.46, 9.727, 3.139], [7.983, 7.553, 1.825], [10.791, 3.056, 6.763], [0.715, 4.109, 3.201], [3.103, 2.706, 7.961], [1.595, 1.055, 1.74], [2.781, 9.119, 1.281], [8.214, 1.852, 9.502], [3.091, 8.573, 8.836], [9.791, 7.949, 4.173], [5.309, 9.591, 0.348], [9.765, 1.991, 1.499], [1.604, 1.927, 4.286], [4.284, 3.659, 10.725], [9.108, 5.26, 7.496], [3.27, 4.761, 2.235], [1.563, 3.579, 0.587], [10.535, 5.37, 5.271], [7.672, 9.888, 9.284], [6.315, 5.016, 0.908], [1.631, 5.063, 7.13], [8.979, 10.842, 3.43], [1.296, 8.316, 6.796], [3.986, 5.978, 8.486], [9.387, 8.249, 7.045], [0.308, 2.586, 9.351], [6.521, 4.653, 9.002]], "Sn": [[5.141, 5.493, 10.23], [5.273, 3.393, 1.559], [3.7, 5.923, 3.884], [2.432, 0.212, 4.817], [8.518, 0.95, 5.154], [2.162, 2.896, 2.453]], "Zn": [[3.873, 8.481, 10.595], [1.516, 8.543, 2.632], [8.318, 8.927, 3.259], [9.144, 6.755, 5.886], [7.25, 0.516, 2.387], [9.828, 3.459, 2.698], [6.227, 5.696, 5.992], [1.635, 9.685, 8.095]]}}, "structure_relaxed_by_dft": {"cubic_cell_side_angstrom": 10.952, "positions_angstrom": {"In": [[1.767, 10.618, 0.171], [10.869, 4.522, 8.412], [8.93, 3.962, 5.75], [7.057, 5.859, 2.794], [6.796, 2.813, 8.141], [7.569, 9.177, 7.388], [3.703, 4.447, 7.026], [0.103, 1.216, 7.688], [10.922, 6.201, 3.463], [7.917, 6.231, 8.865], [5.103, 2.737, 4.652], [9.549, 2.792, 10.637], [9.598, 6.357, 0.651], [1.898, 6.842, 8.146], [10.708, 9.133, 5.642], [3.927, 0.692, 7.771], [10.701, 0.361, 2.478], [4.716, 7.781, 7.498], [4.632, 8.999, 2.342], [5.595, 10.457, 4.992], [2.007, 5.653, 0.65], [2.495, 2.671, 9.918], [7.091, 8.536, 0.188], [6.71, 0.561, 10.38], [1.104, 3.823, 5.328], [9.599, 9.789, 10.279]], "O": [[4.172, 1.09, 5.619], [0.919, 10.017, 3.948], [7.755, 5.64, 4.875], [3.747, 6.637, 0.177], [0.49, 6.871, 1.505], [6.637, 1.314, 4.218], [0.26, 10.535, 9.181], [1.941, 0.206, 6.825], [8.982, 7.694, 10.142], [2.906, 0.605, 9.737], [0.014, 9.789, 0.987], [5.13, 7.045, 3.042], [6.452, 1.815, 1.128], [4.377, 6.422, 5.794], [10.085, 0.132, 6.205], [3.221, 4.149, 4.914], [5.119, 9.764, 7.032], [5.65, 3.796, 6.454], [6.748, 7.203, 7.208], [8.011, 2.266, 6.591], [5.607, 1.259, 8.772], [5.792, 4.235, 3.377], [9.392, 2.533, 4.305], [4.053, 2.196, 2.686], [8.079, 10.406, 0.756], [6.169, 7.209, 9.828], [0.96, 5.912, 9.712], [1.99, 7.013, 3.738], [7.552, 10.156, 5.642], [9.161, 5.216, 2.374], [3.759, 9.864, 4.083], [9.374, 4.817, 10.178], [6.432, 9.699, 3.127], [7.963, 7.533, 1.818], [10.765, 3.046, 6.758], [0.713, 4.106, 3.19], [3.088, 2.694, 7.942], [1.587, 1.067, 1.714], [2.781, 9.102, 1.259], [8.193, 1.848, 9.482], [3.091, 8.564, 8.808], [9.771, 7.928, 4.162], [5.304, 9.615, 0.349], [9.731, 1.968, 1.498], [1.601, 1.925, 4.274], [4.275, 3.654, 10.702], [9.078, 5.238, 7.48], [3.273, 4.759, 2.233], [1.551, 3.587, 0.582], [10.51, 5.352, 5.264], [7.667, 9.875, 9.271], [6.314, 5.019, 0.897], [1.626, 5.046, 7.115], [8.965, 10.812, 3.435], [1.317, 8.281, 6.759], [3.976, 5.962, 8.467], [9.391, 8.225, 7.048], [0.307, 2.568, 9.343], [6.511, 4.661, 8.981]], "Sn": [[5.129, 5.49, 10.209], [5.272, 3.388, 1.551], [3.674, 5.93, 3.88], [2.422, 0.207, 4.811], [8.502, 0.934, 5.15], [2.162, 2.897, 2.442]], "Zn": [[3.894, 8.48, 10.555], [1.425, 8.538, 2.545], [8.291, 8.912, 3.257], [9.118, 6.741, 5.874], [7.246, 0.519, 2.382], [9.797, 3.442, 2.694], [6.216, 5.682, 5.979], [1.619, 9.652, 8.078]]}}, "run_times": ["melt and quench on the learned potential PET-MAD-S 1.6 (with VASP's single points, to correct its pressure), 6 runs (99 to 101 atoms): 4,258 to 6,833 s each on 16 vCPUs (AMD EPYC).", "r²SCAN+rVV10 relaxation in VASP, 6 runs (99 to 101 atoms): 1,022 to 10,670 s each on 16 vCPUs (AMD EPYC, Intel Xeon).", "r²SCAN response to a field in VASP, 4 runs (99 to 101 atoms): 2,124 to 3,726 s each on 16 vCPUs (AMD EPYC).", "r²SCAN+rVV10 force constants in VASP, 4 runs (99 to 101 atoms): 1,433 to 2,281 s each on 16 vCPUs (AMD EPYC, Intel Xeon).", "r²SCAN+rVV10 elastic constants in VASP, 6 runs (99 to 101 atoms): 2,791 to 4,145 s each on 16 vCPUs (AMD EPYC).", "HSE06 levels in VASP, 4 runs (99 to 101 atoms): 213 to 404 s each on 16 vCPUs (AMD EPYC, Intel Xeon).", "r²SCAN optical spectrum in VASP, 4 runs (99 to 101 atoms): 1,647 to 4,029 s each on 16 vCPUs (AMD EPYC, Intel Xeon).", "r²SCAN response to a field in VASP (again, by damped steps, as the Born charges had missed their sum rule) (99 atoms): 2,641 s on 16 vCPUs (Intel Xeon)."]}